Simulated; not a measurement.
{"formula": "Ca2SnS4", "space_group": "Ama2", "property": "spin–orbit splittings at the band edges", "method": {"name": "r²SCAN with spin–orbit coupling", "program": "dft", "known_error": "In our tests on 11 semiconductors with no atom heavier than tellurium, r²SCAN's split-off energies were typically 5% under the measured ones (in Carrier and Wei, arXiv:cond-mat/0403409), while its gaps are usually too narrow, and its spin splittings have had only one test against measurement (Sakano et al., arXiv:1205.3005)."}, "notes": ["The bands, and so the gap, were made self-consistent with spin–orbit coupling, with no atom moved.", "Coordinates of k are in the reciprocal axes of the conventional cell.", "The remaining notes are on the crystal's structure and ground state.", "The gap in r²SCAN+rVV10 is typically 20 to 30% too narrow, by our tests."], "caution": "The crystal's structure or ground state is in some doubt; see the notes after the results.", "values": {"r²SCAN_gap_without_the_coupling_eV": 3.03, "r²SCAN_gap_with_the_coupling_eV": 3.03, "valence_top_at": "near k = (0.33, 0, 0)", "conduction_bottom_at": "Γ", "valence_spin_splitting_meV": 1, "conduction_spin_splitting_meV": 0, "conduction_spin_splitting_coefficient_α_eV_Å": "under 0.05"}, "measured": ["Measured on Ca2SnS4 (orthorhombic): band gap 2.32 eV."], "structure": {"cell": {"a": 9.669, "b": 10.031, "c": 6.977}, "sites": [["Ca", "4a", 0, 0, 0], ["Ca", "4b", 0.25, 0.1918, 0.4616], ["Sn", "4b", 0.25, 0.2766, 0.9738], ["S", "4b", 0.25, 0.0643, 0.8066], ["S", "4b", 0.25, 0.445, 0.734], ["S", "8c", 0.052, 0.2665, 0.1779]], "relaxed_in": "r²SCAN+rVV10", "starting_structure": "a calculated one from the Alexandria database"}, "ground_state": {"method": "r²SCAN+rVV10", "program": "dft", "energy_above_hull_meV_per_atom": 79, "magnetic_order": "none"}, "notes_on_the_results": {"notes": ["Without the coupling, neither edge is a threefold level that lies clear of the other bands, so no split-off energy is given.", "Spins at the valence edge: the band's two branches lie within 1 meV of each other. The edge lies 0.108 Å⁻¹ from the zone-boundary point k = (0.5, 0, 0), where time reversal makes them meet, and 30 meV higher than the band there. That is more than the splitting, so the edge has been moved by something else, and no linear coefficient describes it.", "Spins at the conduction edge: the band's two branches lie within 1 meV of each other. Near Γ they have no splitting that is linear in k, or one with a coefficient under 0.05 eV Å.", "The remaining notes are on the crystal's structure and ground state.", "Another structure of this formula, one from the Materials Project in space group Pbam, lies 62 meV per atom below the crystal.", "Another structure of this formula, one from the Materials Project in space group Pnma, lies 57 meV per atom below the crystal."]}, "run_times": {"this_property": ["r²SCAN single point, 2 runs (14 atoms): 21 s (32 k-points) and 39 s (144 k-points) on 4 vCPUs (Intel Xeon).", "r²SCAN single point with band energies (14 atoms, 32 k-points, bands at 55 k-points): 14 s on 16 vCPUs (Intel Xeon).", "r²SCAN single point with band energies (14 atoms, 32 k-points, bands at 18 k-points): 33 s on 4 vCPUs (Intel Xeon).", "r²SCAN+SOC single point with band energies (14 atoms, 32 k-points, with a search for the band edges over many further k-points): 26 s on 16 vCPUs (AMD EPYC).", "Together these used 17 vCPU-minutes."]}}